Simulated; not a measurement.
{"formula": "LaYO3", "space_group": "P2_1/m", "property": "electronic permittivity and Born charges", "method": {"name": "HSE06 perturbation theory, with the ions held, on the structure from r²SCAN", "program": "dft", "known_error": "In our tests of HSE06 on 19 crystals without moments, the electronic permittivity was typically 2% from the measured one, and at worst 35% too low."}, "notes": ["Those differ slightly, which adds to the error of any difference between the runs, and can by itself fail a check.", "The indices and the reflectance, at normal incidence, hold well below the gap and above the vibrations, and the polarisability is by Clausius and Mossotti's relation. A single permittivity is a mean over directions, and the single index and the reflectance follow from the mean electronic permittivity. The principal indices are listed lowest first, and the birefringence is their spread.", "Tensors have x along a and y in the plane of a and b, and a Born tensor is that of the atom at its site's listed position, with a row for each direction of the field. An element's sites are numbered in the structure's order.", "The structure's stability wasn't tested in HSE06.", "The remaining notes are on the crystal's structure and ground state.", "The gap in r²SCAN is typically 20 to 30% too narrow, by our tests."], "caution": "Some of these results are doubtful; see the notes after them.", "structure": {"cell": {"a": 5.818, "b": 3.965, "c": 8.258, "beta": 100.87}, "sites": [["La", "2e", 0.2248, 0.25, 0.3928], ["Y", "2e", 0.3946, 0.25, 0.833], ["O", "2e", 0.0651, 0.25, 0.6587], ["O", "2e", 0.4341, 0.25, 0.1156], ["O", "2e", 0.5532, 0.25, 0.6183]], "relaxed_in": "r²SCAN", "starting_structure": "a calculated one from the Alexandria database"}, "values": {"electronic_permittivity": 3.32, "refractive_index": 1.82, "principal_refractive_indices": [1.793, 1.815, 1.856], "birefringence": 0.064, "reflectance_below_the_gap": 0.085, "electronic_polarisability_Å3_per_formula_unit": 9.73, "electronic_permittivity_tensor": [[3.21, 0, 0], [0, 3.45, 0], [0, 0, 3.29]], "born_charges_e": [{"site": "La", "mean": 3.82, "tensor": [[4.12, 0, -0.16], [0, 4.37, 0], [-0.19, 0, 2.97]]}, {"site": "Y", "mean": 3.31, "tensor": [[2.49, 0, 0.1], [0, 3.28, 0], [0.1, 0, 4.17]]}, {"site": "O1", "mean": -2.35, "tensor": [[-2.83, 0, -0.29], [0, -2.13, 0], [-0.45, 0, -2.1]]}, {"site": "O2", "mean": -2.29, "tensor": [[-1.31, 0, 0.26], [0, -2.79, 0], [0.25, 0, -2.76]]}, {"site": "O3", "mean": -2.49, "tensor": [[-2.46, 0, 0.1], [0, -2.73, 0], [0.28, 0, -2.28]]}]}, "ground_state": {"method": "r²SCAN", "program": "dft", "energy_above_hull_meV_per_atom": 97, "magnetic_order": "none"}, "notes_on_the_results": {"notes": ["The field's k-mesh was a little too coarse. So HSE06's response is corrected by two thirds of the change that r²SCAN shows from that mesh to a converged one, since HSE06's electronic permittivity changed by about that share in our tests. Uncorrected, the mean electronic permittivity is 3.30.", "The remaining notes are on the crystal's structure and ground state.", "Another structure of this formula, one from the Materials Project in space group Pnma, lies 81 meV per atom below the crystal."]}, "run_times": {"this_property": ["HSE06 single point (10 atoms, 18 k-points): 9 s on 16 vCPUs (AMD EPYC).", "HSE06 DFPT permittivity and Born charges with their ground state (10 atoms, 18 k-points): 5.2 min on 16 vCPUs (AMD EPYC).", "r²SCAN DFPT permittivity and Born charges with their ground state (10 atoms, 18 k-points): 59 s on 4 vCPUs (AMD EPYC).", "r²SCAN DFPT permittivity and Born charges with their ground state (10 atoms, 48 k-points, further k-points of its own for the field's response): 15 s on 16 vCPUs (AMD EPYC).", "Together these used 93 vCPU-minutes."]}}